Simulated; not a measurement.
{"formula": "AgBSe2", "space_group": "C2/c", "property": "phonon spectrum", "method": {"name": "harmonic phonons by finite displacements in r²SCAN", "program": "Our DFT code for the forces and phonopy 4.13 for the interpolation, with our own scripts for the force constants and sums", "known_error": "In our tests of r²SCAN, 11 of 136 crystals with a measured structure had an imaginary mode, and in 7 crystals whose lowest mode was at 20i to 73i cm⁻¹, VASP's lay within 9 cm⁻¹ of it."}, "notes": ["The force constants are from frozen waves at 6 distinct wavevectors, on a superlattice that is at least 11 Å across.", "The LO–TO splitting is from Born charges and ε∞ found by perturbation theory in our DFT code with r²SCAN.", "The zone's boundary is listed only where a wave doubles the cell.", "The dispersion's lines are in the reciprocal axes of the conventional cell, and run from Γ up to the wave that doubles the primitive cell. A point with * is interpolated, which is least sure for the lowest branches, and can make a real mode imaginary. At ζ = 0 the longitudinal modes have their shift for that direction.", "A negative frequency is an imaginary one.", "Wavevectors q are in the reciprocal axes of the conventional cell. After ≡ comes the shortest equivalent one.", "The remaining notes are on the crystal's structure and ground state.", "r²SCAN puts Cu's and Ag's filled d levels too high, so such a compound's gap is typically 0.6 to 1.1 eV too narrow, and can close."], "caution": "Some of these results are doubtful; see the notes after them.", "values": {"has_imaginary_modes": true, "most_imaginary_frequency_cm-1": -36, "most_imaginary_at": "Γ", "highest_frequency_cm-1": 708, "optical_frequencies_at_gamma_cm-1": [-36, 40, 41, 61, 88, 98, 111, 137, 155, 159, 166, 174, 212, 228, 246, 514, 533, 539, 580, 603, 699], "frequencies_at_zone_boundary_cm-1": {"q = (1/2, 1/2, 0)": [-25, 32, 32, 44, 59, 75, 77, 86, 92, 99, 141, 145, 150, 158, 171, 220, 224, 244, 514, 533, 543, 581, 608, 706], "q = (1, 0, 0) ≡ (0, 1, 0)": [-23, 33, 48, 49, 49, 53, 82, 90, 98, 114, 137, 146, 150, 153, 157, 220, 224, 242, 512, 538, 544, 584, 614, 708], "q = (0, 0, 1/2)": [22, 22, 59, 59, 70, 70, 92, 92, 105, 105, 124, 124, 155, 155, 185, 185, 243, 243, 537, 537, 591, 591, 646, 646], "q = (1/2, 1/2, 1/2)": [25, 30, 43, 56, 63, 70, 79, 94, 112, 114, 126, 132, 152, 162, 183, 188, 238, 242, 535, 541, 578, 582, 646, 647], "q = (1, 0, 1/2)": [34, 34, 40, 40, 70, 70, 80, 80, 111, 111, 130, 130, 162, 162, 186, 186, 238, 238, 539, 539, 584, 584, 640, 640]}, "dispersion_cm-1": {"(ζ, 0, 0)": {"ζ = 0": [-36, 0, 0, 0, 40, 41, 61, 88, 111, 112, 137, 157, 159, 166, 174, 212, 228, 246, 514, 533, 544, 580, 609, 699], "ζ = 1/4*": [-31, 15, 15, 37, 47, 52, 66, 89, 101, 105, 140, 152, 158, 166, 170, 215, 227, 245, 514, 531, 545, 580, 609, 701], "ζ = 1/2*": [-26, 24, 29, 44, 60, 76, 76, 88, 90, 93, 140, 146, 154, 163, 165, 219, 225, 244, 514, 532, 545, 581, 609, 706], "ζ = 3/4*": [-24, 35, 36, 49, 57, 60, 81, 88, 95, 108, 137, 145, 150, 157, 160, 220, 224, 243, 513, 536, 545, 582, 612, 708], "ζ = 1": [-23, 33, 48, 49, 49, 53, 82, 90, 98, 114, 137, 146, 150, 153, 157, 220, 224, 242, 512, 538, 544, 584, 614, 708]}, "(0, ζ, 0)": {"ζ = 0": [-36, 0, 0, 0, 40, 61, 66, 88, 98, 111, 137, 155, 159, 166, 174, 213, 228, 246, 514, 533, 539, 583, 603, 699], "ζ = 1/4*": [-32, 13, 20, 29, 42, 61, 67, 88, 100, 109, 138, 152, 157, 164, 173, 215, 227, 245, 513, 534, 540, 583, 605, 700], "ζ = 1/2*": [-27, 24, 36, 44, 48, 60, 72, 87, 103, 106, 140, 146, 153, 158, 169, 219, 224, 244, 512, 536, 542, 583, 608, 704], "ζ = 3/4*": [-24, 31, 44, 47, 52, 56, 84, 85, 99, 112, 138, 144, 152, 153, 162, 221, 223, 243, 512, 537, 544, 583, 612, 707], "ζ = 1": [-23, 33, 48, 49, 49, 53, 82, 90, 98, 114, 137, 146, 150, 153, 157, 220, 224, 242, 512, 538, 544, 584, 614, 708]}, "(0, 0, ζ)": {"ζ = 0": [-13, 0, 0, 0, 40, 41, 61, 88, 104, 111, 137, 155, 159, 166, 174, 212, 228, 246, 514, 533, 580, 582, 608, 699], "ζ = 1/8*": [-7, 15, 23, 41, 45, 45, 62, 87, 102, 111, 135, 145, 150, 174, 178, 205, 232, 246, 517, 535, 582, 583, 610, 695], "ζ = 1/4*": [12, 21, 42, 49, 55, 65, 83, 87, 98, 111, 126, 136, 136, 181, 182, 194, 237, 245, 523, 538, 586, 586, 617, 682], "ζ = 3/8*": [19, 22, 52, 60, 62, 75, 79, 95, 111, 111, 124, 124, 132, 176, 185, 186, 241, 244, 531, 540, 589, 590, 629, 665], "ζ = 1/2": [22, 22, 59, 59, 70, 70, 92, 92, 105, 105, 124, 124, 155, 155, 185, 185, 243, 243, 537, 537, 591, 591, 646, 646]}}, "density_of_states": {"bin_width_cm-1": 40, "percent_of_modes": [8, 17, 15, 13, 10, 6, 4, 0, 0, 0, 0, 0, 2, 8, 7, 4, 2, 2], "percent_imaginary": 1.8}, "mean_frequency_cm-1": null, "zero_point_energy_meV_per_atom": null, "vibrational_entropy_J_per_K_mol_atoms": null, "isochoric_heat_capacity_J_per_K_mol_atoms": null}, "structure": {"cell": {"a": 7.911, "b": 8.228, "c": 5.551, "beta": 122.29}, "sites": [["Ag", "4e", 0, 0.0558, 0.25], ["B", "4e", 0, 0.5088, 0.25], ["Se", "8f", 0.1677, 0.3724, 0.1419]], "relaxed_in": "r²SCAN", "starting_structure": "a calculated one from the Alexandria database"}, "ground_state": {"method": "r²SCAN", "program": "our DFT code", "energy_above_hull_meV_per_atom": 85, "magnetic_order": "none"}, "notes_on_the_results": {"notes": ["There are imaginary modes at 3 of the 6 wavevectors that were calculated. The lowest calculated mode is 36i cm⁻¹ at Γ. It has 61% of its kinetic energy on Ag and 37% on Se, and moves the atoms mostly along c. Ag moves furthest. So the crystal would distort at 0 K, unless zero-point motion prevents it. Heat can make such a structure stable, which harmonic phonons can't show.", "The optical frequencies at Γ are without the shift of the longitudinal modes, which takes none above the highest.", "The sums over the modes don't count as values, since they need every mode to be real. With every imaginary mode, which is 1.8% of all, taken as a real one of the same size, the sums over the zone give a mean frequency of 233 cm⁻¹, a zero-point energy of 43.4 meV per atom, and at 298 K an entropy of 35.4 and a heat capacity of 21.4 J/(K·mol of atoms). The lowest gap in the spectrum runs from 246 to 512 cm⁻¹.", "The remaining notes are on the crystal's structure and ground state.", "Another structure of this formula, one built by analogy with a form of CuBSe₂, in space group I-42d, lies 32 meV per atom below the crystal."]}, "run_times": {"this_property": ["Our DFT code, r²SCAN single point, 15 runs (8 atoms, 192 k-points): 24 to 45 s each on 4 vCPUs (Intel Xeon), summing to 10 min.", "Our DFT code, r²SCAN single point, 43 runs (16 atoms, 96 k-points): 19 to 52 s each on 16 vCPUs (Intel Xeon), summing to 20 min.", "Our DFT code, r²SCAN DFPT permittivity and Born charges with their ground state (8 atoms, 100 k-points, further k-points of its own for the field's response): 42 s on 16 vCPUs (Intel Xeon).", "phonopy, phonon spectrum and thermal properties from given force constants (8 atoms): 2 s on 4 vCPUs (AMD EPYC).", "phonopy, phonon density of states from given force constants (8 atoms): 1 s on 4 vCPUs (AMD EPYC).", "phonopy, phonon dispersion from given force constants (8 atoms): 1 s on 4 vCPUs (AMD EPYC).", "Together these used 6.1 vCPU-hours."]}}